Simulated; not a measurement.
{"formula": "Ba2Nb6O15(TeO3)2", "space_group": "C2/m", "property": "refractive index and optical absorption", "method": {"name": "r²SCAN by independent particles, moved to HSE06's gap, without excitons, local fields, phonons or spin–orbit coupling", "program": "dft", "known_error": "In our tests on 54 crystals with direct gaps over 1.2 eV, it missed the refractive index measured below the gap by 3% on average, while Abbe numbers were about a quarter too high, and absorption near the edge was often only half the measured."}, "notes": ["If p, d or f levels of Te form a band edge, spin–orbit coupling mixes them, which can brighten a weak or forbidden transition, though not one that parity forbids, and can shrink the spread between polarisations.", "The onsets share the error of HSE06's gap. In our tests on 25 oxides of early transition metals to which it gave 2 to 4 eV, HSE06 missed the measured gap, mostly an edge of absorption, by 0.4 eV on average, and was usually too wide.", "Coordinates of k are in the reciprocal axes of the conventional cell.", "The remaining notes are on the crystal's structure and ground state.", "The gap in r²SCAN is typically 20 to 30% too narrow, by our tests."], "structure": {"cell": {"a": 16.757, "b": 5.705, "c": 9.645, "beta": 96.78}, "sites": [["Ba", "4i", 0.1393, 0, 0.5285], ["Nb", "4i", 0.0982, 0, 0.9155], ["Nb", "4i", 0.3234, 0, 0.8308], ["Nb", "4i", 0.4808, 0, 0.3369], ["Te", "4i", 0.2746, 0, 0.2493], ["O", "2a", 0, 0, 0], ["O", "4h", 0, 0.2788, 0.5], ["O", "4i", 0.2095, 0, 0.8496], ["O", "4i", 0.358, 0, 0.3975], ["O", "4i", 0.4183, 0, 0.7209], ["O", "8j", 0.0659, 0.2408, 0.7788], ["O", "8j", 0.145, 0.2489, 0.0535], ["O", "8j", 0.2183, 0.2407, 0.331]], "relaxed_in": "r²SCAN", "starting_structure": "a measured one from the Crystallography Open Database"}, "values": {"refractive_index_at_long_wavelengths": 2.13, "electronic_permittivity": 4.55, "refractive_index_at_589_nm": 2.2, "refractive_index_at_589_nm_by_polarisation": {"perpendicular to the ab plane": 2.14, "along a": 2.22, "along b": 2.25}, "birefringence_at_long_wavelengths": 0.089, "birefringence_at_589_nm": 0.102, "abbe_number": 22, "onset_of_direct_absorption_at_1_per_μm_eV": 4.09, "onset_above_band_gap_eV": 0.4, "onset_of_direct_absorption_at_10_per_μm_eV": 4.49, "direct_absorption_at_589_nm_per_μm": 0, "efficiency_of_an_ideal_solar_cell_0.5_μm_thick_by_direct_absorption_percent": 0.0}, "ground_state": {"method": "r²SCAN", "program": "dft", "energy_above_hull_meV_per_atom": 0, "magnetic_order": "none"}, "notes_on_the_results": {"notes": ["Every transition is moved up by 0.97 eV, which makes the least direct gap 3.73 eV, as in HSE06. The band gap in HSE06 is 3.69 eV, and without phonons nothing is absorbed between the two.", "The transition across r²SCAN's least direct gap, at the zone-boundary point k = (1, 0, −0.5), is forbidden or nearly so: its Kane energy 2|p|²/m is under 0.01 eV. The first transition at that point whose mean Kane energy is 1 eV or more lies 0.65 eV higher.", "Direct absorption that is under 1 per μm, but can still matter in a thick piece, begins at the least direct gap of 3.73 eV.", "Some polarisation reaches 1 per μm at 4.04 eV, and at 4.27 eV all of them do, a spread of 0.23 eV. The first polarisation lies along b and the last at 7° from c, 90° apart.", "Up to 11 eV, the mean ε₂, smoothed, has peaks of 7.4 at 6.3 eV and 4.3 at 10.0 eV."]}, "run_times": {"this_property": ["HSE06 single point with band energies (31 atoms, 30 k-points, bands at 5 k-points): 46 s on 32 vCPUs (AMD EPYC).", "r²SCAN single point with independent-particle optics, 2 runs (31 atoms, 45 k-points): 24 s (1 k-point for the optics, 90 empty bands) and 6.8 min (136 empty bands) on 16 vCPUs (AMD EPYC).", "Together these used 2.3 vCPU-hours."]}}